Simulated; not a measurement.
{"formula": "Cs2ZnGeTe4", "space_group": "I-42m", "property": "effective masses", "method": {"name": "r²SCAN+rVV10 without spin–orbit coupling or phonons, as the bare bands' conductivity masses, averaged over each edge's carriers at 300 K", "program": "The DFT code and BoltzTraP2 26.3.1", "known_error": "In our tests against HSE06 with spin–orbit coupling, r²SCAN's mean masses were 8% off for the electrons of 12 semiconductors and 13% off for the holes of nine, which were mostly too light."}, "notes": ["A carrier's mass is the harmonic mean over directions.", "The distance to the next band is the least at one k-point, among the states within 0.1 eV of the edge.", "Spin–orbit coupling on its heavy atoms can change the masses markedly.", "Spin–orbit coupling splits a degenerate valence top, and can make the holes' density-of-states mass lighter.", "Coordinates of k are in the reciprocal axes of the conventional cell.", "The remaining notes are on the crystal's structure and ground state.", "Without spin–orbit coupling, a narrow gap in r²SCAN+rVV10 of a compound of Sb, Te, Hg or Tl can be too wide as well as too narrow.", "With spin–orbit coupling a gap in r²SCAN+rVV10 is usually too narrow, so it needn't be nearer the real one than the gap without."], "values": {"electron_mass_mₑ": 0.44, "electron_masses_by_direction_mₑ": {"in the ab plane": 0.39, "along c": 0.6}, "electron_density_of_states_mass_mₑ": 0.43, "effective_density_of_conduction_states_at_300_K_per_cm3": 7.1e+18, "conduction_bottom_at": "zone-boundary point k = (1, 0, 0)", "distance_to_the_next_conduction_band_eV": 1.93, "hole_mass_mₑ": 0.79, "hole_masses_by_direction_mₑ": {"in the ab plane": 0.77, "along c": 0.84}, "hole_density_of_states_mass_mₑ": 1.5, "effective_density_of_valence_states_at_300_K_per_cm3": 4.7e+19, "valence_top_at": "Γ", "distance_to_the_next_valence_band_eV": 0.0}, "structure": {"cell": {"a": 9.017, "c": 7.157}, "sites": [["Cs", "4c", 0, 0.5, 0], ["Zn", "2a", 0, 0, 0], ["Ge", "2b", 0, 0, 0.5], ["Te", "8i", 0.1543, 0.1543, 0.2592]], "relaxed_in": "r²SCAN+rVV10", "starting_structure": "a calculated one from the Alexandria database"}, "ground_state": {"method": "r²SCAN+rVV10", "program": "dft", "energy_above_hull_meV_per_atom": 13, "magnetic_order": "none"}, "notes_on_the_results": {"notes": ["Two bands meet at the valence top, to within 5 meV."]}, "run_times": {"this_property": ["r²SCAN+rVV10 single point with band energies (8 atoms, 96 k-points, bands at 27 k-points): 20 s on 4 vCPUs (Intel Xeon).", "r²SCAN+rVV10 single point with band energies, 5 runs (8 atoms, 96 k-points): from 8 s (bands at 85 k-points) to 31 s (bands at 320 k-points) on 16 vCPUs, summing to 83 s.", "BoltzTraP2, band interpolation and Boltzmann transport (8 atoms, 3 bands, 408 irreducible k-points): 9 s on 4 vCPUs (AMD EPYC).", "Together these used 24 vCPU-minutes."]}}